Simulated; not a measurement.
{"formula": "HgCd3S4", "space_group": "P-43m", "property": "point defect", "of": {"defect": "In on Cd's site"}, "method": {"name": "DD-RSH-CAM supercell at one k-point, with the atoms held where r²SCAN+rVV10 left them after a search in PBEsol, and corrected for its size", "program": "VASP 6.6.1, with our DFT code for the band gap and the permittivities, and pydefect 0.10.1 for the correction", "known_error": "Seventeen donors' levels were 0.19 eV from measured ones on average, but the six deeper than 0.1 eV were 0.4 off and the worst 1.7."}, "notes": ["Charges from +1 to −1 were calculated, in a supercell of 48 atoms whose images lie 10.2 Å apart. There, at one mean-value k-point, away from Γ, VASP relaxed nine defect structures with PBEsol, and then, with r²SCAN+rVV10, the best at each charge that the defect held. A relaxation stops, often at its first step in the second functional, once it is predicted to gain under 4 meV more in the first or 8 meV in the second, and that gain is counted. One that runs out of steps may have up to 50 meV left. The size correction (after Kumagai and Oba) uses a static permittivity of 11.4.", "Only the nearest neighbours are listed, so longer bonds may be left out.", "A shallow level's depth isn't the hybrid's own, since the model takes its mass and permittivity from the study in r²SCAN.", "The remaining notes are on the crystal's structure and ground state.", "Without spin–orbit coupling, a narrow gap in r²SCAN+rVV10 of a compound of Sb, Te, Hg or Tl can be too wide as well as too narrow."], "values": {"host_band_gap_eV": 2.11, "stable_charges": [1, 0], "transition_levels": [{"charges": "+1/0", "above_valence_band_eV": 2.1, "below_conduction_band_eV": 0.01, "kind": "shallow donor"}]}, "structure": {"cell": {"a": 5.861}, "sites": [["Hg", "1a", 0, 0, 0], ["Cd", "3c", 0, 0.5, 0.5], ["S", "4e", 0.2518, 0.2518, 0.2518]], "relaxed_in": "r²SCAN+rVV10", "starting_structure": "a calculated one from the Alexandria database"}, "ground_state": {"method": "r²SCAN+rVV10", "program": "our DFT code", "energy_above_hull_meV_per_atom": 15, "magnetic_order": "none"}, "notes_on_the_results": {"notes": ["VASP then ran DD-RSH-CAM on two of the defect's structures and on the perfect cell, with the atoms held. Those are the states that were stable in r²SCAN or might become so, and the hybrid hasn't tested any other charge. The valence-band top is the perfect cell's highest level, moved by r²SCAN's step from its k-point to the true top, and the gap of 2.1 eV is DD-RSH-CAM's by our DFT code. These values leave out spin–orbit coupling, which hardly changes the ground state's gap. DD-RSH-CAM's share of exact exchange falls from 100% at short range to 16% at long range, which is the inverse of the crystal's electronic permittivity, and is half way between at 0.4 Å.", "As the Fermi level rises through the gap, the defect's charge goes from +1 to 0. (+1/0) is shallow: no deeper state of its electron was found, and a hydrogen-like model with a calculated band mass of 0.13 free-electron masses binds it by roughly 0.014 eV. No negative state was found to be stable in the gap.", "Counting from the valence-band top, the study from r²SCAN+rVV10's energies, in HSE06's gap of 1.7 eV, has (+1/0) shallow, about 0.014 eV from the conduction-band bottom by a hydrogen-like model.", "At a charge of +1, it has 4 S at 2.46 Å, where Cd had 4 S at 2.53 Å."]}, "run_times": {"this_property": ["Our DFT code, r²SCAN DFPT permittivity and Born charges with their ground state (8 atoms, 108 k-points, 500-point k-mesh for the density and further k-points of its own for the field's response): 65 s on 4 vCPUs (AMD EPYC).", "Our DFT code, RPA@r²SCAN dielectric matrix at one q-point with its ground state (8 atoms, 4 k-points, 840 empty bands, 150 eV screening cutoff): 14 s on 16 vCPUs (AMD EPYC).", "Our DFT code, DD-RSH-CAM single point (8 atoms, 5×5×5 k-mesh): 38 s on 16 vCPUs (AMD EPYC).", "Our DFT code, r²SCAN single point, 2 runs (8 atoms): 5 s (54 k-points) and 10 s (256 k-points) on 4 vCPUs (AMD EPYC).", "Our DFT code, r²SCAN single point with band energies, 3 runs (8 atoms): from 6 s (5×5×5 k-mesh, bands at 4 k-points) to 8 s (54 k-points, bands at 19 k-points) on 4 vCPUs (AMD EPYC), summing to 21 s.", "Our DFT code, HSE06 single point (8 atoms, 5×5×5 k-mesh): 24 s on 16 vCPUs (AMD EPYC).", "Our DFT code, r²SCAN DFPT Γ-point phonons, permittivity and Born charges with their ground state (8 atoms, 108 k-points, 500-point k-mesh for the density and further k-points of its own for the field's response): 48 s on 16 vCPUs (AMD EPYC).", "pydefect, finite-size charge corrections, 13 runs: 2 to 3 s each on 4 vCPUs, summing to 28 s.", "Its runs, timed or not, include those on the perfect crystal, and the semilocal search for the defect's structures."]}}